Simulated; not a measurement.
{"step": "N2O* → NO* + N*", "covered_by": "Me-amd*, 5 in the cell, or 3.1 a nm²", "abbreviations": {"Me-amd": "N,N'-dimethylacetamidinate, C4H9N2"}, "face": "Ru(0001)", "about": "Part of a network of reactions for the thermal atomic layer deposition of Ru on itself. The slab was cut from the crystal at rev-vdW-DF2's lattice (a = 2.711, c = 4.276 Å), and is 6.4 Å thick, with its lowest 50% of atoms held. In rev-vdW-DF2's tests of this slab with Cl, CO and an adatom, a finer k-mesh than the energies' moved an energy of adsorption by up to 0.01 eV (0.5%), a wider cell (where the site was the same) by 0.01 eV (0.6%), and more held layers by 0.07 eV (3.3%), where the percentages are of those energies' mean size.", "method": "Plane-wave PAW DFT in our DFT code. rev-vdW-DF2 made the structures and vibrations, from starts that learned potentials proposed, and r²SCAN+rVV10, optB88-vdW and RPBE are single points on those structures. optB88-vdW is close kin to rev-vdW-DF2, so their agreement shows little. RPBE has no dispersion, so it binds large fragments too weakly, to the slab and to each other. A star marks what is adsorbed. Energies are electronic, with no zero-point energy unless they say so. PET-MAD ran with D3 dispersion. The slab is Ru100, with its lowest 50 atoms held, in a cell of 1.59 nm² by 25 Å, with a dipole correction. Its k-mesh is 2×2 shifted for structures and 3×3 shifted for energies, which are extrapolated from a Gaussian smearing of 0.2 eV. Each energy had a search for lower electronic states. rev-vdW-DF2's also tested for a magnet, and the other methods have spin only where it found one. In a bond or a structure the slab's atoms are marked (s) and the layer's (l), and z is from the slab's highest atom under the layer alone. Atoms count as bonded within 1.22 times the sum of their covalent radii plus 0.1 Å, and hollows of different stacking aren't told apart. Wavenumbers are with the slab held still, so by the reduced mass the stretch of a bond to one of its atoms is too low, by up to about half where that atom is much the lighter. The layer is held still too, so the stretch of a heavy atom's bond to one of its light atoms can be several times too low. The layer's copies are spectators, and whatever the equation names is added to them. Every structure has that same count, which stay whole on the slab but are arranged anew, and its energy is taken against the layer alone, as its own search arranged it, which needn't be the lowest way. What is added can squeeze the spectators into the rest of a small cell, which can cost more than on a wide face at this coverage. Only a metal atom that is added, bare or in a complex, may bond to spectators, and not if one of its ligands is their like. Any other bond to one counts as another species, and so as another step. Whether such a layer would form, or last at a process's temperature, isn't tested here. Each reactant and product is at its lowest found, in a cell of its own with the whole layer. But N2O* was sought by landing the free molecule, so a lower form may lie behind a barrier. A path may pass through such a form, and the values still count from the given one.", "the_layer_alone_in_rev-vdW-DF2": {"copies_by_their_bonds": {"N to 1 Ru (×2)": 3, "N to 1 Ru; N to 2 Ru": 2}}, "search": "The learned potential PET-MAD began 18 scans and 40 guesses with the bonds half made, tried tops in 112 further arrangements of the spectators, and refined the lowest. DFT tried 3 of its lowest paths, and a lower one may exist. Moves between sites, of the spectators too, are taken to be faster than the step.", "known_errors": ["Against 15 barriers of small molecules on Ru, Rh, Ir and NiAl, derived from measurements (three are those of functionals that match molecular beams, one of them RPBE), the mean absolute error was 0.41 eV (46% of the mean size) in rev-vdW-DF2, 0.50 (55%) in r²SCAN+rVV10, 0.35 (39%) in optB88-vdW and 0.16 (18%) in RPBE. On average rev-vdW-DF2 put the 7 from the gas 0.56 eV (77%) too low, the 5 splittings on the surface 0.29 eV (31%) too low and the 3 recombinations 0.28 eV (22%) too high. In rev-vdW-DF2, 29 differences between them of over 0.2 eV (0.87 on average) were 58% off, and 86% had the right sign. So rev-vdW-DF2 missed our pass mark (0.2 eV and 25%, with differences under 50% off and 85% right in sign). RPBE met it. Trends between faces are barely tested. No measured case had a halogen, a precursor or a large ligand, or was on Mo or a silicide.", "That check is of clean faces. Among spectators only two values were checked, water's binding among O on Ru and CO's barrier to burning among O on Rh (with 0.44 of a layer, against the measured 0.5), and the mean absolute error was 0.18 eV (20% of the mean size) in rev-vdW-DF2, 0.33 (37%) in r²SCAN+rVV10, 0.18 (21%) in optB88-vdW and 0.27 (30%) in RPBE. These are too few for a pass.", "A lower arrangement may exist. A fragment that is no step's reactant has seldom had such a start.", "Of 161 random states and tops on covered faces, a search twice as long from another seed found one lower by over 0.1 eV for 29 (18%), by 1.12 eV at most, and only a higher one for 25. It found one for 1 of the 2 that had none.", "In 14 random cases with no spin in the narrower cells, VASP's r²SCAN+rVV10 gave the saddles' heights over their two ends within 0.008 eV of this program's on average (1.0% of their mean size), and 0.04 eV at worst."], "outcome": "The top is a saddle that was converged on DFT's forces, with a negative curvature along its mode. DFT relaxations from its two sides gave the structures before and after it. Those could stop at 0.05 eV/Å, so either may be a shelf and no true minimum.", "top_above_the_reactants_eV": {"covered": {"rev-vdW-DF2": 0.2, "r²SCAN+rVV10": 0.27, "optB88-vdW": 0.18}, "clean": {"rev-vdW-DF2": 0.07, "r²SCAN+rVV10": 0.1, "optB88-vdW": 0.07, "RPBE": 0.05}}, "top_above_the_free_molecule_eV": {"covered": {"rev-vdW-DF2": -1.04, "r²SCAN+rVV10": -1.22, "optB88-vdW": -1.03, "RPBE": 0.4, "range": "1.62 eV, 176% of their mean size (0.19 eV without RPBE)", "signs": "differ, but only by RPBE's"}, "clean": {"rev-vdW-DF2": -1.18, "r²SCAN+rVV10": -1.37, "optB88-vdW": -1.15, "RPBE": -0.15}}, "top_above_the_products_eV": {"covered": {"rev-vdW-DF2": 2.49, "r²SCAN+rVV10": 2.71, "optB88-vdW": 2.42, "RPBE": 2.19, "range": "0.52 eV, 21% of their mean size (0.29 eV without RPBE)"}, "clean": {"r²SCAN+rVV10": 2.34, "optB88-vdW": 2.22, "RPBE": 2.25}}, "reaction_energy_eV": {"covered": {"rev-vdW-DF2": -2.29, "r²SCAN+rVV10": -2.44, "optB88-vdW": -2.24, "signs": "agree"}, "clean": {"rev-vdW-DF2": -2.16, "r²SCAN+rVV10": -2.24, "optB88-vdW": -2.15, "RPBE": -2.19}}, "rise_of_the_top_from_the_clean_face_eV": {"rev-vdW-DF2": 0.14, "r²SCAN+rVV10": 0.15, "optB88-vdW": 0.12, "RPBE": 0.55, "range": "0.43 eV, 179% of their mean size (0.03 eV without RPBE)", "signs": "agree"}, "entrance": {"about": "A rough estimate of what it costs to get through the layer. PET-MAD pressed the molecule through the layer onto the slab and lifted it off in several ways, and DFT relaxed only the highest point of the lowest one or two, with the height of its centre held and springs that keep its bonds from stretching far, which can raise it. A point whose layer then moved by over 0.8 Å is passed over, so the easiest way in may be lower. It lay 3.2 Å from the slab. That is no saddle, it includes any rearranging of the layer, and the factor has no entropy. The layer moved by up to 0.6 Å in that relaxation, so a point further in may lie higher.", "above_the_free_molecule_eV": {"r²SCAN+rVV10": 0.32, "optB88-vdW": 0.26, "RPBE": 0.97, "signs": "agree"}, "°C": [200, 300, 400], "log10_Boltzmann_factor": {"rev-vdW-DF2": [-4.1, -3.4, -2.9], "r²SCAN+rVV10": [-3.4, -2.8, -2.4], "optB88-vdW": [-2.8, -2.3, -2.0], "RPBE": [-10.4, -8.6, -7.3], "range": [7.6, 6.3, 5.3], "range_without_RPBE": [1.3, 1.1, 0.9]}}, "rates": {"about": "By transition-state theory, at kT/h over the highest in free energy of the top and the two sides, with no tunnelling, diffusion or count of equivalent paths. Where two fragments meet, a constant is per site, and is to be multiplied by both coverages. The adsorbate's atoms vibrate harmonically on a rigid slab, with imaginary modes and those under 50 cm⁻¹ raised to that, which understates the entropy of what is loosely bound. They leave out the layer's own vibrations and the entropy of its arrangements.", "°C": [200, 300, 400], "forward": {"rev-vdW-DF2_zero_point_change_to_the_top_eV": -0.01, "rev-vdW-DF2_prefactor_over_the_top_at_300_°C_per_s": "1.1e+13", "log10_rate_constant_per_s": {"rev-vdW-DF2": [11.0, 11.4, 11.7], "r²SCAN+rVV10": [10.2, 10.7, 11.1], "optB88-vdW": [11.2, 11.5, 11.8], "RPBE": [13.0, 13.1, 13.1], "range": [2.8, 2.4, 2.0], "range_without_RPBE": [1.0, 0.8, 0.7]}}, "backward": {"rev-vdW-DF2_zero_point_change_to_the_top_eV": -0.04, "rev-vdW-DF2_prefactor_over_the_top_at_300_°C_per_s": "1.8e+13", "log10_rate_constant_per_s": {"rev-vdW-DF2": [-12.9, -8.3, -5.0], "r²SCAN+rVV10": [-15.3, -10.3, -6.7], "optB88-vdW": [-12.2, -7.7, -4.5], "RPBE": [-10.3, -6.1, -3.2], "range": [5.0, 4.2, 3.5], "range_without_RPBE": [3.1, 2.6, 2.2]}}, "from_the_gas": {"about": "Of an ideal gas that is trapped at every collision, and then either leaves or takes this step, on 15 sites a nm². It assumes a free way to where the path begins, which may be a ready hole in the layer, so the real chance may be orders of magnitude lower, as by the entrance's factor.", "collisions_per_site_and_s_at_10_Pa": [12000.0, 11000.0, 10000.0], "log10_chance_per_collision_if_the_way_in_is_free": {"rev-vdW-DF2": [0.0, 0.0, 0.0], "r²SCAN+rVV10": [0.0, 0.0, 0.0], "optB88-vdW": [0.0, 0.0, 0.0], "RPBE": [-8.4, -7.5, -6.8], "range": [8.4, 7.5, 6.8], "range_without_RPBE": [0.0, 0.0, 0.0]}}}, "in_rev-vdW-DF2": {"apart": {"N2O*": "N to 3 Ru; N to 1 Ru; O to 1 Ru", "N*": "N to 3 Ru", "NO*": "N to 3 Ru"}, "along_the_path": {"before": {"eV_against_the_top_on_the_structures_mesh": -0.25, "parting_N1–N2_Å": 1.35, "bonded": "N to 2 Ru; N to 1 Ru"}, "top": {"eV_against_the_top_on_the_structures_mesh": 0.0, "parting_N1–N2_Å": 1.67, "bonded": "N to 3 Ru; N to 1 Ru"}, "after": {"eV_against_the_top_on_the_structures_mesh": -2.38, "parting_N1–N2_Å": 3.27, "bonded": "N to 3 Ru (×2)"}}, "at_the_top": {"bonds_to_the_slab_Å": {"N1–Ru(s)": [1.97, 1.98, 2.22], "N2–Ru(s)": [1.87]}, "own_bonds_Å": {"N1–N2": 1.67, "N2–O3": 1.21}, "bader_charge_e": -1.11, "bader_charges_e": {"N1": -0.72, "N2": 0.1, "O3": -0.48}, "work_function_eV": {"the_layer_alone": 2.63, "with_it": 2.79}, "wavenumbers_cm-1": "392i 163 169 257 318 415 467 578 1502", "to_the_nearest_spectators_Å": ["O3–H(l) 2.29", "O3–H(l) 2.31", "N1–H(l) 3.24"], "structure_Å": "N1 0.00 0.00 1.25; N2 -0.04 1.54 1.89; O3 -0.09 1.72 3.09; Ru(s) -1.39 -0.59 -0.02; Ru(s) 1.41 -0.58 -0.02; Ru(s) -0.01 1.88 0.06; H(l) -2.10 0.67 3.42; H(l) 1.91 0.63 3.51; H(l) 1.16 -2.28 3.23"}}, "notes": ["Some of the clean face's values are from a cell of another width.", "Where a top lies below the reactants or the products, the barrier is only the rise to the higher of those.", "In RPBE the reactant lies above the free molecule at this structure, so barriers and rates from that state mean little there."], "doubts": ["Some of these results are doubtful; see the notes after them."], "notes_on_the_results": {"doubts": ["In rev-vdW-DF2 2 of 5 starts of N2O* on the clean face didn't stay as they were. The lowest of those became N2* + O*, 2.79 eV below the given state, which may be short-lived."]}, "run_times": ["a search for a fragment's layers with the learned potential PET-MAD (220 atoms): 5,787 s on 16 vCPUs (AMD EPYC).", "anneals by molecular dynamics, and relaxations with a learned potential, and not DFT (175 atoms): 136 s on one shared H100.", "relaxations with a learned potential, and not DFT (175 atoms): 3 s on one shared H100.", "rev-vdW-DF2 relaxation of a slab in our DFT code, 4 runs (175 atoms): 212 to 501 s each on 16 vCPUs (AMD EPYC).", "rev-vdW-DF2 single point on a slab in our DFT code, with a search for lower electronic states, 3 runs (175 to 178 atoms): 58 to 2,914 s each on 16 vCPUs (AMD EPYC, Intel Xeon).", "a search for a fragment's poses with the learned potential PET-MAD (103 atoms): 631 s on 16 vCPUs (AMD EPYC).", "a search for a step's saddles with the learned potential PET-MAD, 2 runs (103 to 178 atoms): 449 to 2,120 s each on 16 vCPUs (Intel Xeon).", "a search for a fragment's poses among spectators with the learned potential PET-MAD (178 atoms): 1,903 s on 16 vCPUs (Intel Xeon).", "rev-vdW-DF2 search for a saddle and its ends in our DFT code, with the learned potential PET-MAD choosing the steps (178 atoms): 2,220 s on 16 vCPUs (AMD EPYC).", "r²SCAN+rVV10 single point on a slab in our DFT code, with a search for lower electronic states, 2 runs (175 to 178 atoms): 311 to 621 s each on 16 vCPUs (AMD EPYC, Intel Xeon).", "optB88-vdW single point on a slab in our DFT code, with a search for lower electronic states, 2 runs (175 to 178 atoms): 117 to 326 s each on 16 vCPUs (AMD EPYC, Intel Xeon).", "RPBE single point on a slab in our DFT code, with a search for lower electronic states, 2 runs (175 to 178 atoms): 86 to 306 s each on 16 vCPUs (AMD EPYC, Intel Xeon).", "rev-vdW-DF2 force constants of an adsorbate by finite differences in our DFT code (178 atoms): 985 s on 16 vCPUs (Intel Xeon)."]}